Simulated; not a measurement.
{"formula": "LaS", "space_group": "Fm-3m", "property": "the elastic constants, and the bulk, shear and Young's moduli", "method": {"name": "small strains, starting from the crystal as relaxed in vdW-DF3-opt2", "program": "VASP 6.6.1", "run_in": "vdW-DF3-opt2", "as_run": ["VASP strained the relaxed crystal, in vdW-DF3-opt2."], "in_general": "The cell is strained slightly along each independent direction, its atoms are relaxed, and the elastic constants are read from the stresses, in the ground state's own method and magnetic order. The moduli are Hill's means for a dense polycrystal at 0 K. They say how a perfect crystal gives at first, and nothing of when it yields or breaks. Our DFT code, VASP or ABINIT gives the forces and stresses, and our own scripts fit the constants to them. Outside our DFT code they also relax the atoms, and they correct VASP's stress for its cutoff."}, "notes": ["VASP strained the relaxed crystal, in vdW-DF3-opt2."], "caution": "Some of these results are doubtful; see the notes after them.", "structure": {"cell": {"a": 5.841}, "sites": [["La", "4a", 0, 0, 0], ["S", "4b", 0.5, 0.5, 0.5]], "relaxed_in": "vdW-DF3-opt2", "starting_structure": "a measured one from the Crystallography Open Database"}, "values": {"bulk_modulus_in_GPa": 87, "shear_modulus_in_GPa": 42, "Young's_modulus_in_GPa": 108}, "notes_on_the_results": {"notes": ["Elastic constants in GPa (atoms relaxed under strains of about 2%): C₁₁ = 215, C₁₂ = 23.1, C₄₄ = 22.0.", "A polycrystal, by Hill's mean: bulk modulus 86.9 GPa, shear modulus 41.6 GPa, Young's modulus 108 GPa, Poisson's ratio 0.29. The crystal is so anisotropic that the mean is only a rough guide, since Reuss's and Voigt's bounds put the shear modulus between 31.8 and 51.5 GPa."]}, "run_times": {"this_calculation": ["The learned potential PET-OMat, finite-difference Hessian to precondition DFT's relaxation, 2 runs (2 atoms): 1 s each on 4 vCPUs (AMD EPYC).", "VASP, vdW-DF3-opt2 relaxation in a fixed cell for the elastic constants, 2 runs (2 atoms, 20×20×20 k-mesh, 1 step): 96 to 97 s each on 16 vCPUs (AMD EPYC).", "Together these used 52 vCPU-minutes."]}}